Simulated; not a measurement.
{"material": "amorphous Si₉₁Ca₉ oxynitride with 12% N", "nominal_atomic_percent": {"Ca": 3.21, "N": 7.72, "O": 56.59, "Si": 32.48}, "how_its_cells_were_made": "The learned potential PET-MAD-S 1.6 cooled 6 melts of about 102 atoms (starting temperature 4000 to 4500 K) at 88 to 99 K/ps, with its pressure corrected to DFT's, to 45% of their starting temperature, and then to 300 K in a few ps. VASP, in r²SCAN+rVV10 without spin, then relaxed each glass's atoms and volume at 0 K. Springs kept the hot anions from pairing. So fast a quench leaves more disorder than a real glass has, and the composition may really crystallise or unmix.", "cell": "Number 6 of 6. One cell's values scatter about the glass's.", "atoms_in_the_cell": {"Ca": 4, "N": 8, "O": 58, "Si": 33}, "structure": {"method": "A learned potential's quench, last relaxed in r²SCAN+rVV10 by our DFT code.", "cubic_cell_side_angstrom": 11.311, "positions_angstrom": {"Ca": [[0.52, 6.56, 10.75], [8.11, 8.96, 1.58], [4.73, 7.59, 3.89], [4.69, 1.98, 1.92]], "N": [[1.43, 7.53, 8.92], [8.55, 6.67, 2.07], [1.47, 3.72, 2.56], [2.74, 10.95, 1.08], [7.74, 4.79, 6.64], [4.28, 0.89, 3.95], [7.85, 9.62, 5.75], [2.7, 2.35, 0.04]], "O": [[7.35, 7.25, 7.45], [10.12, 4.28, 2.28], [0.3, 0.75, 0.21], [7.5, 0.31, 9.43], [1.16, 2.88, 9.34], [3.5, 10.29, 5.86], [3.21, 9.64, 3.39], [2.33, 6.43, 2.9], [4.21, 4.87, 7.08], [9.4, 11.22, 7.26], [0.95, 11.02, 3.22], [3.63, 4.31, 9.57], [9.88, 5.44, 0.0], [11.24, 6.59, 1.76], [9.12, 1.26, 0.36], [10.4, 9.03, 5.87], [10.78, 1.86, 3.03], [5.6, 9.0, 7.04], [3.4, 4.88, 4.56], [3.66, 4.25, 1.86], [6.0, 7.5, 2.17], [10.98, 2.99, 7.17], [8.02, 9.41, 8.45], [9.96, 10.97, 9.75], [6.8, 6.33, 4.31], [6.52, 4.8, 2.26], [2.07, 3.43, 6.24], [7.97, 3.62, 11.15], [9.95, 11.24, 4.67], [0.31, 7.43, 4.26], [5.48, 9.72, 4.38], [5.63, 1.99, 9.15], [0.38, 5.18, 8.6], [9.95, 3.45, 9.54], [2.47, 0.02, 10.01], [8.45, 5.6, 9.23], [7.62, 10.41, 3.06], [4.06, 6.86, 8.94], [1.67, 4.88, 0.04], [11.27, 3.85, 4.7], [5.03, 10.94, 10.6], [8.28, 4.23, 4.15], [9.9, 10.03, 0.88], [6.71, 0.64, 5.1], [7.68, 2.46, 2.23], [2.03, 6.05, 6.57], [3.3, 9.29, 8.18], [1.32, 8.69, 2.03], [9.23, 6.62, 4.99], [3.26, 2.06, 8.39], [5.03, 2.22, 6.38], [6.46, 1.5, 0.25], [5.86, 2.95, 3.95], [0.72, 1.39, 5.27], [3.3, 8.78, 10.63], [6.06, 5.26, 8.81], [4.91, 0.04, 7.8], [10.96, 6.82, 6.85]], "Si": [[9.43, 10.31, 5.9], [4.33, 9.97, 7.2], [7.41, 5.68, 7.95], [2.92, 4.79, 6.13], [4.09, 10.62, 4.38], [8.75, 10.84, 8.71], [7.14, 3.63, 3.2], [0.94, 6.48, 7.74], [9.81, 5.75, 1.64], [5.46, 1.66, 4.9], [7.01, 6.34, 2.61], [7.9, 2.22, 0.65], [7.22, 8.81, 7.15], [6.98, 10.44, 4.48], [11.23, 0.67, 4.04], [11.18, 3.43, 3.13], [0.94, 7.31, 2.8], [1.88, 0.78, 0.03], [6.13, 0.78, 10.11], [8.01, 5.5, 5.2], [11.25, 3.62, 8.63], [4.71, 1.64, 7.85], [2.98, 8.05, 9.15], [2.25, 3.78, 0.98], [10.5, 7.46, 5.47], [2.0, 10.12, 2.4], [10.14, 0.02, 0.03], [3.5, 10.37, 10.86], [4.49, 5.33, 8.63], [0.59, 2.89, 5.86], [2.69, 4.82, 3.1], [8.99, 4.52, 10.28], [2.73, 2.96, 9.63]]}}, "density": {"method": "The volume that VASP's r²SCAN+rVV10 gave after the learned potential's quench.", "known_error": "It was 4% from the measured density (root mean square) in 45 oxide glasses and dense films.", "g_per_cm3": 2.44}, "thermal_conductivity": {"method": "Calculated by the harmonic theory of Allen and Feldman, in r²SCAN+rVV10 without spin, by our plane-wave PAW DFT code. That relaxed the cell's atoms again at its volume, to 0.003 eV/Å, and found its force constants by perturbation theory, at 500 eV and Γ. They were interpolated to 4×4×4 wavevectors, with the long-ranged forces of the Born charges. A mode's diffusivity sums its couplings to the others by the heat flux, and we gave that sum's delta function a Gaussian's standard deviation of 1.5 meV, which is four spacings of the lower half of the modes. The modes have Bose–Einstein statistics, and the structure is frozen at every temperature. Anharmonicity, the long free paths of sound waves, any electrons' heat and a film's interfaces are left out.", "known_error": "It usually reads low, and it failed its check on films. For about 55 bulk oxide glasses at room temperature, it gave a median 0.8 of the measured value, and 0.65 to 1.1 for eight in ten. About a quarter of those were measured as diffusivities, which we multiplied by our own heat capacities. For 19 oxide and nitride films the median was 0.8 too, but that range was 0.5 to 1.6, and it predicted the changes between one laboratory's films no better than assuming none. In–Zn and In–Ga–Zn oxides read 0.45 to 0.75, and no oxide of Hf or Zr could be checked. Other temperatures are nearly unchecked, and the cold values can be much lower still, as Si₃N₄'s was at 100 K.", "at_300_k_w_per_m_k": 0.912, "along_x_y_and_z_at_300_k_w_per_m_k": [0.817, 0.905, 1.01], "by_temperature_w_per_m_k": {"100 K": 0.443, "150 K": 0.623, "200 K": 0.75, "250 K": 0.843, "300 K": 0.912, "400 K": 1.01, "500 K": 1.07, "600 K": 1.11}}, "dielectric_response": {"method": "Perturbation theory in r²SCAN+rVV10 by our DFT code, on a shifted 2×2×2 mesh, with the ions' part from the harmonic modes at Γ. One soft mode can dominate that part in a cell.", "known_error": "These weren't themselves checked against measurements. In 356 oxide cells both constants were a median 2% above those of a method in VASP, whose static constant erred by about 25% against measured oxides. That one was 1.6 to 1.8 times too high for five of nine films with much La or Zr, and only 0.4 to 0.6 of the four highest measured constants, those of Nb₂O₅, SrTa₂O₆, LaLuO₃ and a bismuth borate.", "electronic_dielectric_constant": 2.45, "static_dielectric_constant": 5.36, "mean_born_charges_e": {"Ca": 2.31, "N": -1.96, "O": -1.7, "Si": 3.18}}, "run_times": ["r²SCAN+rVV10 relaxation, perturbation theory with a field and Allen–Feldman sums in our DFT code (103 atoms): 482 s on 16 vCPUs (AMD EPYC)."]}